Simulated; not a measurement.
{"material": "amorphous Y₀.₆Be₀.₄O₁.₃ on 4H-SiC", "family": "amorphous insulators on GaN and silicon carbide", "design": {"channel": "4H-SiC", "host": "Y", "guest": "Be", "share": 0.4, "nitrogen": 0}, "what": "one cell of amorphous Y₀.₆Be₀.₄O₁.₃", "formula": "Be20Y30O65", "method": "Quenched from the melt with the learned potential PET-MAD, which also gave the vibrations, and relaxed with its cell in r²SCAN (our DFT code). The gap with vibrations is from one snapshot, so its difference from the gap at rest is noisy. A gap is at Γ. It passes over one filled level for every 20 anions, and up to as many empty ones that are spread over fewer than ten atoms. The optical permittivity is from r²SCAN in VASP.", "check_against_measurements": {"summary": "Barriers for holes were compared with 18 photoemission values from three groups, mostly of simple oxides on GaN. A change of insulator within one group's values was 0.63 eV off, against 1.03 eV for predicting no change, but among the metal oxides alone it was hardly better than predicting no change. Barriers for electrons failed the same check (1.6 eV off, no better than no change), and oxynitrides, the interface's own dipole and the other properties are unchecked.", "properties": {"barrier for holes": {"bar": "missed, with an error in a change of 0.63 eV, where 0.5 was allowed and predicting no change gives 1.03", "least_change_taken_as_resolved": "0.65 eV"}}, "failed": {"barrier for electrons": "an error in a change of 1.63 eV, against a bar of 0.50 and 1.60 for predicting no change"}}, "known_limit": "Against 12 measured cases on GaN and SiC, ten of this method's conduction edges were within about 0.8 eV, as often high as low. MgO's was about 3 eV too low, and that of an oxide of Al and Ti 1.5 eV too high. So a change in the barrier for electrons between insulators was no better than predicting none.", "caveats": ["By our own rule, a cell is partly crystallised if its cations' strongest Bragg peak is over half a perfect crystal's. Glassy ones have 0.15 to 0.4 of it, and some lie between.", "The hybrid's gaps of these glasses can miss those of real films by about 2 eV either way. Silica's is 9.9 eV against a measured 8.9 (Afanas'ev and Stesmans, 2000), and MgO's barriers on GaN are 2.3 eV for holes and 0.1 for electrons, against a measured 1.2 and 2.8 (Supardan and colleagues, 2019)."], "quench_ps": 14.4, "partly_crystallised": false, "density_g_cm3": 4.525, "optical_permittivity_zz": 3.559, "gap_ev": {"r2scan": 4.627, "hse06": 5.65, "dielectric_dependent_pbe0": 6.68, "dielectric_dependent_pbe0_with_vibrations": 6.404}, "cations": {"Be": {"anions_around": 3.7, "median_bond_angstrom": 1.617}, "Y": {"anions_around": 6.767, "median_bond_angstrom": 2.306}}, "largest_force_left_ev_angstrom": 0.066, "structure_from_learned_potential": {"lattice_angstrom": [[11.295, 0.0, 0.0], [0.0, 11.295, 0.0], [0.0, 0.0, 11.295]], "sites_fractional": [["O", 0.9575, 0.1351, 0.8192], ["Be", 0.051, 0.0216, 0.4847], ["O", 0.2869, 0.7862, 0.0945], ["O", 0.8802, 0.2574, 0.078], ["Be", 0.0889, 0.1114, 0.8462], ["O", 0.0386, 0.7903, 0.0769], ["Y", 0.3214, 0.7108, 0.2802], ["Y", 0.4843, 0.0033, 0.6568], ["Y", 0.769, 0.1383, 0.9532], ["Y", 0.4056, 0.4163, 0.3866], ["O", 0.5092, 0.089, 0.8373], ["Be", 0.8191, 0.6296, 0.7507], ["O", 0.4291, 0.6796, 0.6427], ["Y", 0.9499, 0.8875, 0.9299], ["O", 0.8604, 0.7094, 0.8604], ["Y", 0.5032, 0.2925, 0.8936], ["Be", 0.7165, 0.4521, 0.8213], ["Y", 0.2946, 0.6413, 0.9592], ["O", 0.3602, 0.5691, 0.1484], ["Y", 0.5941, 0.8861, 0.9355], ["O", 0.7708, 0.9567, 0.8739], ["O", 0.9281, 0.5435, 0.3795], ["Y", 0.1894, 0.2226, 0.2698], ["O", 0.9196, 0.0473, 0.3983], ["O", 0.5179, 0.4613, 0.0132], ["Y", 0.1127, 0.4972, 0.473], ["O", 0.8691, 0.5774, 0.0729], ["O", 0.2692, 0.7533, 0.4845], ["Y", 0.2311, 0.2274, 0.6218], ["O", 0.7758, 0.6855, 0.6376], ["O", 0.3516, 0.8668, 0.7858], ["Y", 0.397, 0.4938, 0.7092], ["O", 0.9862, 0.9069, 0.734], ["O", 0.307, 0.0531, 0.605], ["O", 0.4219, 0.2524, 0.2471], ["O", 0.1142, 0.1831, 0.0725], ["O", 0.1263, 0.9968, 0.9178], ["Be", 0.1627, 0.8378, 0.0958], ["Y", 0.5321, 0.1047, 0.156], ["O", 0.3702, 0.2191, 0.0132], ["Y", 0.617, 0.2936, 0.6328], ["Be", 0.9802, 0.1688, 0.0821], ["Y", 0.1496, 0.8057, 0.6897], ["O", 0.8262, 0.0563, 0.6334], ["Be", 0.9538, 0.054, 0.6902], ["Be", 0.1295, 0.7658, 0.4524], ["Y", 0.5884, 0.7372, 0.54], ["O", 0.9581, 0.0313, 0.0824], ["O", 0.1859, 0.5441, 0.2948], ["O", 0.4487, 0.6183, 0.4093], ["O", 0.4753, 0.6685, 0.8734], ["Be", 0.4836, 0.5198, 0.1308], ["O", 0.6754, 0.0029, 0.0752], ["O", 0.1862, 0.9696, 0.1388], ["Y", 0.7396, 0.4506, 0.4071], ["Be", 0.5603, 0.5538, 0.9026], ["O", 0.2961, 0.5175, 0.5434], ["O", 0.0593, 0.6767, 0.543], ["O", 0.0501, 0.1095, 0.5951], ["O", 0.2564, 0.3662, 0.1472], ["Be", 0.7755, 0.6537, 0.9836], ["Be", 0.3553, 0.6471, 0.5225], ["O", 0.5453, 0.7684, 0.2752], ["Be", 0.1108, 0.0441, 0.0502], ["Y", 0.0078, 0.6329, 0.208], ["O", 0.7764, 0.3439, 0.259], ["O", 0.1423, 0.0678, 0.3745], ["O", 0.4815, 0.8953, 0.482], ["O", 0.6259, 0.2433, 0.0437], ["Y", 0.7882, 0.8773, 0.6992], ["O", 0.5767, 0.4603, 0.7775], ["Y", 0.9997, 0.57, 0.9175], ["O", 0.6895, 0.637, 0.4035], ["Y", 0.2856, 0.9499, 0.4467], ["Be", 0.3331, 0.9183, 0.1404], ["O", 0.8001, 0.3153, 0.544], ["Y", 0.3272, 0.0383, 0.8974], ["Y", 0.0166, 0.9378, 0.2619], ["O", 0.4144, 0.2973, 0.6915], ["O", 0.0334, 0.3913, 0.8714], ["Y", 0.956, 0.2316, 0.4672], ["O", 0.1255, 0.7765, 0.3084], ["Be", 0.8924, 0.2972, 0.211], ["Be", 0.3687, 0.2923, 0.1296], ["O", 0.5904, 0.1256, 0.5608], ["Be", 0.57, 0.6345, 0.3209], ["O", 0.7389, 0.863, 0.5032], ["Be", 0.5061, 0.8972, 0.3384], ["O", 0.1414, 0.6865, 0.8381], ["O", 0.0549, 0.3519, 0.5921], ["O", 0.3749, 0.9214, 0.2752], ["O", 0.0946, 0.8934, 0.5061], ["Y", 0.1909, 0.3349, 0.9586], ["O", 0.0054, 0.2834, 0.2862], ["O", 0.6088, 0.9945, 0.3036], ["Y", 0.7079, 0.8461, 0.2036], ["O", 0.137, 0.5448, 0.0621], ["O", 0.8809, 0.7954, 0.2814], ["O", 0.6986, 0.758, 0.0357], ["O", 0.5643, 0.4029, 0.4873], ["Y", 0.9211, 0.3222, 0.738], ["O", 0.4274, 0.97, 0.0498], ["O", 0.699, 0.5467, 0.9304], ["Be", 0.2294, 0.5014, 0.1666], ["O", 0.5782, 0.5169, 0.2319], ["O", 0.7271, 0.2986, 0.8224], ["Be", 0.4515, 0.761, 0.7599], ["O", 0.5836, 0.841, 0.7303], ["O", 0.2435, 0.309, 0.434], ["O", 0.1992, 0.187, 0.8177], ["Y", 0.7055, 0.4226, 0.0937], ["O", 0.311, 0.4602, 0.8733], ["Y", 0.8716, 0.7125, 0.4634], ["Y", 0.7292, 0.0423, 0.4598], ["O", 0.8395, 0.4968, 0.763]]}, "structure_after_r2scan": {"lattice_angstrom": [[11.178, 0.043, -0.186], [0.043, 11.235, -0.125], [-0.186, -0.125, 11.363]], "sites_fractional": [["O", 0.9566, 0.1345, 0.8231], ["Be", 0.0439, 0.0223, 0.4951], ["O", 0.2867, 0.7948, 0.0992], ["O", 0.881, 0.2721, 0.0666], ["Be", 0.0897, 0.1132, 0.8527], ["O", 0.0388, 0.7984, 0.0857], ["Y", 0.3243, 0.7156, 0.2823], ["Y", 0.4853, 0.0044, 0.6613], ["Y", 0.7792, 0.1383, 0.9512], ["Y", 0.3946, 0.4161, 0.3816], ["O", 0.5117, 0.0849, 0.8434], ["Be", 0.8144, 0.6224, 0.7471], ["O", 0.4304, 0.6779, 0.642], ["Y", 0.9558, 0.8847, 0.9307], ["O", 0.856, 0.7057, 0.8581], ["Y", 0.5076, 0.2902, 0.8917], ["Be", 0.7181, 0.4451, 0.8194], ["Y", 0.2948, 0.6471, 0.9608], ["O", 0.3624, 0.5729, 0.1456], ["Y", 0.5976, 0.8881, 0.937], ["O", 0.7749, 0.9512, 0.8798], ["O", 0.9294, 0.5361, 0.3734], ["Y", 0.204, 0.2001, 0.2593], ["O", 0.9155, 0.0437, 0.4089], ["O", 0.5214, 0.4645, 0.0107], ["Y", 0.1123, 0.5001, 0.4689], ["O", 0.8742, 0.5802, 0.0706], ["O", 0.2712, 0.7524, 0.4843], ["Y", 0.2279, 0.2283, 0.6242], ["O", 0.7743, 0.6789, 0.6334], ["O", 0.3494, 0.8645, 0.788], ["Y", 0.3943, 0.496, 0.7111], ["O", 0.9853, 0.9074, 0.7355], ["O", 0.3044, 0.0528, 0.6109], ["O", 0.4177, 0.2412, 0.2481], ["O", 0.1212, 0.1879, 0.0603], ["O", 0.1291, 0.9953, 0.9209], ["Be", 0.1629, 0.848, 0.1079], ["Y", 0.5436, 0.1082, 0.1571], ["O", 0.3741, 0.2256, 0.0114], ["Y", 0.6149, 0.2959, 0.6287], ["Be", 0.9896, 0.1857, 0.1023], ["Y", 0.1532, 0.8122, 0.6951], ["O", 0.813, 0.0524, 0.6491], ["Be", 0.9463, 0.0529, 0.6969], ["Be", 0.1302, 0.7705, 0.4551], ["Y", 0.5869, 0.7354, 0.5381], ["O", 0.9603, 0.0416, 0.0811], ["O", 0.1887, 0.5526, 0.2914], ["O", 0.4491, 0.6155, 0.4086], ["O", 0.4751, 0.6663, 0.8719], ["Be", 0.4866, 0.5215, 0.1284], ["O", 0.6834, 0.0004, 0.0805], ["O", 0.1854, 0.9835, 0.1487], ["Y", 0.7342, 0.4448, 0.4044], ["Be", 0.5624, 0.5517, 0.9013], ["O", 0.2986, 0.5142, 0.539], ["O", 0.0597, 0.6796, 0.5383], ["O", 0.0358, 0.1175, 0.6014], ["O", 0.2596, 0.3676, 0.1553], ["Be", 0.7767, 0.6527, 0.982], ["Be", 0.3557, 0.6445, 0.5217], ["O", 0.5401, 0.767, 0.2785], ["Be", 0.1069, 0.0492, 0.0502], ["Y", 0.0095, 0.6394, 0.2077], ["O", 0.7761, 0.3344, 0.2598], ["O", 0.1366, 0.0744, 0.3879], ["O", 0.4826, 0.8974, 0.4846], ["O", 0.632, 0.2438, 0.0421], ["Y", 0.7868, 0.8705, 0.7037], ["O", 0.5748, 0.4575, 0.777], ["Y", 0.9994, 0.5673, 0.9132], ["O", 0.69, 0.6347, 0.4025], ["Y", 0.2825, 0.95, 0.4507], ["Be", 0.3371, 0.9251, 0.1459], ["O", 0.8016, 0.2985, 0.5305], ["Y", 0.3275, 0.0407, 0.9009], ["Y", 0.0089, 0.9471, 0.2626], ["O", 0.4119, 0.2971, 0.6902], ["O", 0.0371, 0.3909, 0.8585], ["Y", 0.969, 0.2333, 0.447], ["O", 0.1279, 0.791, 0.3118], ["Be", 0.8831, 0.2874, 0.2012], ["Be", 0.3703, 0.2917, 0.131], ["O", 0.5803, 0.1271, 0.5619], ["Be", 0.5694, 0.6316, 0.3202], ["O", 0.7394, 0.8613, 0.5061], ["Be", 0.5057, 0.9034, 0.3427], ["O", 0.1346, 0.6949, 0.8433], ["O", 0.0554, 0.3557, 0.5844], ["O", 0.3743, 0.93, 0.2811], ["O", 0.0973, 0.8971, 0.5167], ["Y", 0.1932, 0.3405, 0.9588], ["O", 0.9996, 0.2323, 0.2503], ["O", 0.6107, 0.9946, 0.3069], ["Y", 0.7037, 0.8426, 0.2066], ["O", 0.1392, 0.5444, 0.0577], ["O", 0.8809, 0.795, 0.2826], ["O", 0.6958, 0.7535, 0.0367], ["O", 0.5609, 0.3992, 0.4806], ["Y", 0.9219, 0.3118, 0.7252], ["O", 0.4293, 0.9744, 0.0563], ["O", 0.7039, 0.5415, 0.9276], ["Be", 0.2317, 0.5047, 0.1649], ["O", 0.5821, 0.5143, 0.2308], ["O", 0.7265, 0.2942, 0.8183], ["Be", 0.4533, 0.7595, 0.7598], ["O", 0.5823, 0.8387, 0.7333], ["O", 0.2277, 0.3095, 0.4205], ["O", 0.1998, 0.1856, 0.817], ["Y", 0.7124, 0.4241, 0.0903], ["O", 0.3063, 0.4667, 0.8705], ["Y", 0.8696, 0.7111, 0.4619], ["Y", 0.7277, 0.0459, 0.4705], ["O", 0.8341, 0.4884, 0.754]]}, "run_times": ["r²SCAN and HSE06 on the channel's crystal in our DFT code (8 atoms): 8 s on 16 vCPUs (Intel Xeon).", "melt, quench and vibrations of the glass with PET-MAD, 6 runs (115 atoms): 3,031 to 3,134 s each on 4 vCPUs (AMD EPYC).", "r²SCAN relaxation of the glass in our DFT code, 6 runs (115 atoms): 94 to 575 s each on 16 vCPUs (AMD EPYC, Intel Xeon).", "levels of the glass in our DFT code, once with HSE06 and twice with dielectric-dependent PBE0, 6 runs (115 atoms): 187 to 398 s each on 16 vCPUs (AMD EPYC, Intel Xeon).", "melt and quench of the insulator on the channel with PET-MAD, 10 runs (288 atoms): 1,292 to 1,453 s each on 16 vCPUs (AMD EPYC).", "r²SCAN relaxation of the stack in our DFT code, 10 runs (384 atoms): 133 to 909 s each on 16 vCPUs (AMD EPYC, Intel Xeon)."]}